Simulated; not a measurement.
{"formula": "Li4Co3Sn3Sb2O16", "space_group": "Cm", "property": "orbital make-up of the electronic states", "method": {"name": "r²SCAN+U (U = 2.3 eV on Co), with Löwdin's projections of the states", "program": "our DFT code", "known_error": "In our tests on eleven compounds of Cr to Ni, VASP's U, which acts on other orbitals than our DFT code's, gave the d states 1 to 9 points more of the valence edge, in one made the lowest empty state another band's, and moved the d states' centre up by up to 0.4 eV and the anion's p down by up to 0.6 in the five where those were compared, while another choice of orbitals often changes a share by 10 to 60% of itself."}, "notes": ["Our DFT code projects the states on free atoms' orbitals, made orthogonal by Löwdin's method, and our own script averages over energy, so counts and shares are approximate.", "A shell's centre is the mean energy of the middle 80% of its filled states, over all its element's atoms, and its marks are the means around their 10% and 90% points. Its count includes its share of the bonds, so a formally empty shell has one too.", "What a shell has below the lowest energy that is counted, as in the 2s bands of N, O and F, is left out, so its count can be short.", "Energies are from the valence-band top, and states are counted down to −12 eV, or −17 for Sn 5s and Sb 5s. A shell may have gaps between its marks, so its centre is a mean and needn't be a level. Weight in a distant band can pull a mark far out, and the centre too.", "The U lowers the filled states of the shell that it acts on and raises the empty ones, so these figures depend on its size.", "The shares of the highest filled and the lowest empty state are means over any states that are degenerate with them. Those within 0.3 eV can differ, since a flatter band nearby can outweigh that state.", "These states are calculated without spin–orbit coupling, which would split Sb 5p and Sn 5p.", "The remaining notes are on the crystal's structure and ground state.", "In our tests on oxides, the gap in r²SCAN with a U missed measured ones by 0.5 eV on average, and was about as often too wide as too narrow.", "r²SCAN+U can choose the wrong magnetic order, or give one to a crystal that really has none."], "caution": "Some of these results are doubtful; see the notes after them.", "values": {"filled_shells": {"Co 3d": {"electrons_per_atom": 7.2, "centre_eV": -2.76, "lower_mark_eV": -5.5, "upper_mark_eV": -0.4}, "Sn 5s": {"electrons_per_atom": 0.6, "centre_eV": -7.72, "lower_mark_eV": -9.1, "upper_mark_eV": -5.4}, "Sn 5p": {"electrons_per_atom": 0.9, "centre_eV": -5.39, "lower_mark_eV": -6.8, "upper_mark_eV": -3.5}, "Sb 5s": {"electrons_per_atom": 0.7, "centre_eV": -9.2, "lower_mark_eV": -9.7, "upper_mark_eV": -6.6}, "Sb 5p": {"electrons_per_atom": 1.1, "centre_eV": -5.73, "lower_mark_eV": -7.0, "upper_mark_eV": -3.7}, "O 2p": {"electrons_per_atom": 5.1, "centre_eV": -3.75, "lower_mark_eV": -6.7, "upper_mark_eV": -1.8}}, "shares_within_0.3_eV_of_the_valence_band_top_percent": {"O 2p": 50, "Co 3d": 46, "Sn 5p": 1, "the rest": 3}, "shares_within_0.3_eV_of_the_conduction_band_bottom_percent": {"O 2p": 24, "Sn 5s": 15, "Sb 5s": 13, "Co 3d": 3, "Sb 5p": 3, "Sn 5p": 2, "the rest": 40}, "shares_of_the_highest_filled_state_percent": {"O 2p": 57, "Co 3d": 40, "the rest": 3}, "shares_of_the_lowest_empty_state_percent": {"O 2p": 21, "Sn 5s": 15, "Sb 5s": 12, "Co 3d": 3, "Sb 5p": 3, "Sn 5p": 1, "the rest": 44}}, "structure": {"cell": {"a": 10.64, "b": 6.082, "c": 9.657, "beta": 90.89}, "sites": [["Li", "2a", 0, 0, 0], ["Li", "2a", 0.0852, 0, 0.542], ["Li", "2a", 0.3378, 0, 0.6007], ["Li", "2a", 0.6632, 0, 0.0857], ["Co", "2a", 0.1619, 0, 0.2764], ["Co", "4b", 0.0747, 0.2593, 0.7868], ["Sn", "2a", 0.8222, 0, 0.7794], ["Sn", "4b", 0.4058, 0.2483, 0.2884], ["Sb", "2a", 0.3194, 0, 0.0043], ["Sb", "2a", 0.6517, 0, 0.5126], ["O", "2a", 0.1584, 0, 0.9083], ["O", "2a", 0.3277, 0, 0.3968], ["O", "2a", 0.4725, 0, 0.1532], ["O", "2a", 0.512, 0, 0.6424], ["O", "2a", 0.6654, 0, 0.8885], ["O", "2a", 0.8119, 0, 0.3919], ["O", "2a", 0.9877, 0, 0.1889], ["O", "2a", 0.9894, 0, 0.6944], ["O", "4b", 0.0753, 0.2511, 0.4009], ["O", "4b", 0.2342, 0.276, 0.6368], ["O", "4b", 0.2558, 0.2224, 0.1485], ["O", "4b", 0.4036, 0.2455, 0.9065]], "relaxed_in": "r²SCAN+U (U = 2.3 eV on Co)", "starting_structure": "a calculated one from the Alexandria database"}, "ground_state": {"method": "r²SCAN+U", "program": "our DFT code", "energy_above_hull_meV_per_atom": 31, "magnetic_order": "antiferromagnetic"}, "notes_on_the_results": {"notes": ["The rest of the states lies in shells that aren't named, such as most elements' outer s, or in no orbital, as between the atoms. At the conduction-band bottom it is so large that the named shells are a poor description. Most metals' empty p shells aren't projected on, so their neighbours' counts and shares take in part of that weight.", "The remaining notes are on the crystal's structure and ground state.", "The electrons with a U may settle in several states, and this is the lowest that a search found in this cell."]}, "run_times": {"this_property": ["Our DFT code, r²SCAN+U single point with density of states (56 atoms, 36 k-points, 324-point k-mesh for the density of states, spin-polarised): 22 min on 16 vCPUs (Intel Xeon)."]}}